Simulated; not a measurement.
{"formula": "RhCuAuIn", "space_group": "Pmmm", "property": "electric field gradients and quadrupole couplings", "method": {"name": "r²SCAN", "program": "dft", "known_error": "These runs use's own PAW data, which differ from the ground state's."}, "notes": ["The gradients are for atoms at rest. Vzz is the tensor's principal value of largest size. A coupling is the size of eQVzz/h, for the isotope's tabulated quadrupole moment Q (Stone, IAEA, INDC(NDS)-0833, 2021).", "Spin–orbit coupling is left out, which can move the gradients at and beside Au and In. In our tests it moved some heavy elements' by next to nothing, and Bi's in Bi₂Se₃ by over half."], "caution": "Some of these results are doubtful; see the notes after them.", "values": {"sites": {"Rh": {"Vzz_1e21_V_per_m2": -5.27, "asymmetry": 0.31}, "Cu": {"Vzz_1e21_V_per_m2": -3.07, "asymmetry": 0.98, "isotope": "63Cu", "quadrupole_coupling_size_MHz": 16.3, "highest_NQR_line_MHz": 9.4}, "Au": {"Vzz_1e21_V_per_m2": 22.5, "asymmetry": 0.41, "Vzz_axis": "along a", "isotope": "197Au", "quadrupole_coupling_size_MHz": 298, "highest_NQR_line_MHz": 153}, "In": {"Vzz_1e21_V_per_m2": 8.97, "asymmetry": 0.17, "isotope": "115In", "quadrupole_coupling_size_MHz": 167, "highest_NQR_line_MHz": 27.8}}}, "structure": {"cell": {"a": 3.808, "b": 3.895, "c": 4.21}, "sites": [["Rh", "1a", 0, 0, 0], ["Cu", "1d", 0.5, 0, 0.5], ["Au", "1g", 0, 0.5, 0.5], ["In", "1f", 0.5, 0.5, 0]], "relaxed_in": "r²SCAN", "starting_structure": "a calculated one from the Alexandria database"}, "ground_state": {"method": "r²SCAN", "program": "dft", "energy_above_hull_meV_per_atom": 43, "magnetic_order": "none"}, "notes_on_the_results": {"notes": ["By Löwdin's projections in the DFT code, Au's d orbitals hold 9.66 electrons, and dxy + dx²−y² − (dxz + dyz)/2 − dz² is 0.00, with z along the axis of Vzz. These counts move charge from anions to cations, so they compare only between sites with like neighbours, and to about 0.03 electron. A positive imbalance makes Vzz more positive, but uneven p orbitals, which aren't counted, often outweigh it.", "The gradient at Au is less sure than the known error says. Those of linear gold(I) were 11 to 38% too small, and those of square-planar gold(III) up to 1.9 mm/s off, most of all where the measured one is near zero.", "At Rh, Cu and In, a coarser mesh of k-points may change the gradient by up to a quarter, or by 0.04 × 10²¹ V/m² where it is small.", "Where the asymmetry is near 1, Vzz's sign and axis say little."]}, "run_times": {"this_property": ["r²SCAN single point with electric field gradients (4 atoms, 15,876 k-points): 2.2 min on 4 vCPUs (Intel Xeon).", "r²SCAN single point with electric field gradients on a coarser k-mesh as a check (4 atoms, 6,240 k-points): 59 s on 4 vCPUs (Intel Xeon).", "r²SCAN single point (4 atoms, 3,168 k-points): 40 s on 4 vCPUs (AMD EPYC).", "Together these used 16 vCPU-minutes."]}}